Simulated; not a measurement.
{"formula": "Ba2Mg5Ag4", "space_group": "Fmmm", "property": "plasma frequency and Fermi velocity", "method": {"name": "r²SCAN", "program": "The DFT code and BoltzTraP2 26.3.1", "known_error": "In our tests on 28 metals, its plasma frequencies missed the measured ones by 13% in the median and were mostly too high, most of all in the magnets Fe and FeSn, at 1.7 and 2.6 times the measured."}, "notes": ["BoltzTraP2 interpolated the bands from 2189 irreducible k-points. The sums over the Fermi surface are at 300 K, without spin–orbit coupling. The plasma frequency is Drude's, unscreened. All electrons are taken to have one mean free path λ, which isn't calculated. Correlations that make electrons heavier are left out."], "structure": {"cell": {"a": 6.334, "b": 11.288, "c": 16.383}, "sites": [["Ba", "8i", 0, 0, 0.3544], ["Mg", "4a", 0, 0, 0], ["Mg", "8e", 0.25, 0.25, 0], ["Mg", "8f", 0.25, 0.25, 0.25], ["Ag", "16m", 0, 0.1441, 0.1325]], "relaxed_in": "r²SCAN", "starting_structure": "a calculated one from the Alexandria database"}, "values": {"plasma_frequency_eV": 3.72, "rms_fermi_velocity_1e5_m_per_s": 5.76, "resistivity_times_mean_free_path_1e-16_ohm_m2": 21.9, "lowest_plasma_frequency_eV": 3.48, "highest_plasma_frequency_eV": 3.96, "resistivity_times_mean_free_path_along_best_axis_1e-16_ohm_m2": 19.6, "resistivity_times_mean_free_path_along_worst_axis_1e-16_ohm_m2": 24.6}, "ground_state": {"method": "r²SCAN", "program": "dft", "energy_above_hull_meV_per_atom": 50, "magnetic_order": "none"}, "notes_on_the_results": {"notes": ["The plasma frequency is 3.96 eV along c, 3.70 along b and 3.48 along a, with a root mean square of 3.72. On their own k-mesh, these sums have 0.42 states per eV and atom at the Fermi level.", "The resistivity times λ is 19.6 × 10⁻¹⁶ Ω m² along c, 22.0 along b and 24.6 along a, with a harmonic mean of 21.9."]}, "run_times": {"this_property": ["r²SCAN single point with band energies, 10 runs (11 atoms, 160 k-points): from 11 s (bands at 51 k-points) to 40 s (bands at 957 k-points) on 16 vCPUs (AMD EPYC), summing to 4.5 min.", "BoltzTraP2, band interpolation and Boltzmann transport, 5 runs (11 atoms, 7 bands): from 5 s (51 irreducible k-points) to 32 s (2,189 irreducible k-points) on 4 vCPUs (AMD EPYC), summing to 55 s.", "Together these used 75 vCPU-minutes."]}}